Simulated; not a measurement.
{"material": "amorphous Ti₄₀La₃₄Al₂₆ oxide", "nominal_atomic_percent": {"Al": 9.63, "La": 12.59, "O": 62.96, "Ti": 14.81}, "how_its_cells_were_made": "The learned potential PET-MAD-S 1.6 cooled 6 melts of about 99 atoms (starting temperature 3500 to 4200 K) at 78 to 92 K/ps, with its pressure corrected to DFT's, to 45% of their starting temperature, and then to 300 K in a few ps. VASP, in r²SCAN+rVV10 without spin, then relaxed each glass's atoms and volume at 0 K. Springs kept the hot anions from pairing. So fast a quench leaves more disorder than a real glass has, and the composition may really crystallise or unmix.", "cells": 6, "density": {"method": "The volume that VASP's r²SCAN+rVV10 gave after the learned potential's quench.", "known_error": "It was 4% from the measured density (root mean square) in 45 oxide glasses and dense films.", "g_per_cm3": 4.73}, "thermal_conductivity": {"method": "Calculated by the harmonic theory of Allen and Feldman, in r²SCAN+rVV10 without spin, by our plane-wave PAW DFT code. That relaxed each cell's atoms again at its volume, to 0.003 eV/Å, and found its force constants by perturbation theory, at 500 eV and Γ. They were interpolated to 4×4×4 wavevectors, with the long-ranged forces of the Born charges. A mode's diffusivity sums its couplings to the others by the heat flux, and we gave that sum's delta function a Gaussian's standard deviation of 1.1 to 1.2 meV, which is four spacings of the lower half of the modes. The modes have Bose–Einstein statistics, and the structure is frozen at every temperature. Anharmonicity, the long free paths of sound waves, any electrons' heat and a film's interfaces are left out.", "known_error": "It usually reads low, and it failed its check on films. For about 55 bulk oxide glasses at room temperature, it gave a median 0.8 of the measured value, and 0.65 to 1.1 for eight in ten. About a quarter of those were measured as diffusivities, which we multiplied by our own heat capacities. For 19 oxide and nitride films the median was 0.8 too, but that range was 0.5 to 1.6, and it predicted the changes between one laboratory's films no better than assuming none. In–Zn and In–Ga–Zn oxides read 0.45 to 0.75, and no oxide of Hf or Zr could be checked. Other temperatures are nearly unchecked, and the cold values can be much lower still, as Si₃N₄'s was at 100 K.", "numerical_tests": "In tests on three to fourteen oxide cells each, other k-points, a higher cutoff or HSE06 moved the value at 300 K by under 2%. Twice the atoms moved Al₂O₃'s by 2%, and SiO₂'s by −1 ± 8%. VASP's force constants, with our own sum, agreed within 3% in two cells.", "cautions": ["Some of these results are doubtful; see the notes after them."], "at_300_k_w_per_m_k": 0.898, "its_standard_error_over_the_cells": 0.01, "by_cell_at_300_k_w_per_m_k": {"1": 0.903, "2": 0.911, "3": 0.951, "4": 0.91, "5": 0.854, "6": 0.857}, "thermal_diffusivity_at_300_k_mm2_per_s": 0.383, "by_temperature_w_per_m_k": {"100 K": 0.427, "150 K": 0.604, "200 K": 0.735, "250 K": 0.83, "300 K": 0.898, "400 K": 0.984, "500 K": 1.03, "600 K": 1.06}, "notes_on_the_results": {"cautions": ["In cells 4 and 6, some interpolated modes away from Γ are imaginary, and are left out.", "In cell 6, halving or doubling the Gaussian changes the value at 100 K by 10%."]}}, "minimum_thermal_conductivity": {"method": "Cahill and Pohl's formula, for comparison, with the speeds of sound from Voigt's averages of VASP's r²SCAN+rVV10 elastic constants. For those a learned potential proposed how the ions follow a strain.", "known_error": "For about 75 oxides and nitrides, the value at 300 K was a median 1.0 times the measured one, and 0.7 to 1.6 for eight in ten. Such cells' Young's moduli average about a fifth under the measured ones, so the speeds are probably a tenth low.", "longitudinal_and_transverse_speeds_km_per_s": [5.49, 2.86], "at_300_k_w_per_m_k": 0.99, "at_high_temperature_w_per_m_k": 1.1}, "thermodynamics": {"method": "Our harmonic sums over the same r²SCAN+rVV10 modes of our DFT code, at constant volume.", "known_error": "They weren't checked against measurements. They leave out anharmonicity, expansion, the glass transition and the configurational entropy.", "heat_capacity_j_per_g_k": {"100 K": 0.201, "150 K": 0.305, "200 K": 0.387, "250 K": 0.449, "300 K": 0.495, "400 K": 0.556, "500 K": 0.59, "600 K": 0.612}, "vibrational_entropy_at_300_k_j_per_k_and_mole_of_atoms": 19.2, "zero_point_energy_mev_per_atom": 71.3}, "vibrations": {"method": "Our sums over the same harmonic r²SCAN+rVV10 modes and Allen–Feldman diffusivities of our DFT code, with the cells pooled. A participation ratio is 1 where all atoms share a mode's energy equally.", "known_error": "They weren't checked against measurements. In four cells of various glasses, VASP's wavenumbers agreed within about 5 cm⁻¹ (root mean square). So small a cell describes the lowest band poorly, and overstates a localised mode's participation ratio.", "columns": ["per cent of the modes", "their mean diffusivity in mm²/s", "per cent of the conductivity at 300 K", "their mean participation ratio at Γ", "per cent of the infrared intensity at Γ, by the Born charges of every cell"], "by_wavenumber_per_cm": {"0 to 50": [1.7, 0.94, 5.7, 0.12, 0.1], "50 to 100": [6.9, 0.52, 12.5, 0.19, 1.3], "100 to 150": [8.6, 0.443, 13.0, 0.27, 2.5], "150 to 200": [8.4, 0.39, 10.9, 0.43, 4.0], "200 to 250": [8.5, 0.37, 10.1, 0.46, 5.9], "250 to 300": [8.5, 0.365, 9.5, 0.44, 5.5], "300 to 350": [8.3, 0.354, 8.5, 0.43, 7.9], "350 to 400": [7.3, 0.352, 7.0, 0.42, 9.7], "400 to 450": [6.7, 0.338, 5.7, 0.39, 7.2], "450 to 500": [5.5, 0.32, 4.1, 0.36, 7.1], "500 to 550": [4.7, 0.309, 3.1, 0.32, 6.5], "550 to 600": [4.1, 0.282, 2.3, 0.29, 8.5], "600 to 650": [4.1, 0.286, 2.0, 0.28, 8.9], "650 to 700": [3.8, 0.289, 1.7, 0.27, 8.4], "700 to 750": [3.7, 0.274, 1.4, 0.23, 5.9], "750 to 800": [3.6, 0.25, 1.1, 0.2, 4.5], "800 to 850": [2.6, 0.241, 0.7, 0.17, 2.9], "850 to 900": [2.2, 0.192, 0.4, 0.11, 2.0], "900 to 950": [0.5, 0.105, 0.0, 0.05, 0.9], "950 to 1000": [0.1, 0.019, 0.0, 0.03, 0.1]}}, "dielectric_response": {"method": "Perturbation theory in r²SCAN+rVV10 by our DFT code, on a shifted 2×2×2 mesh, with the ions' part from the harmonic modes at Γ. One soft mode can dominate that part in a cell, so these are medians over every cell.", "known_error": "These weren't themselves checked against measurements. In 356 oxide cells both constants were a median 2% above those of a method in VASP, whose static constant erred by about 25% against measured oxides. That one was 1.6 to 1.8 times too high for five of nine films with much La or Zr, and only 0.4 to 0.6 of the four highest measured constants, those of Nb₂O₅, SrTa₂O₆, LaLuO₃ and a bismuth borate.", "electronic_dielectric_constant": 4.17, "static_dielectric_constant": 19.9, "mean_born_charges_e": {"Al": 2.96, "La": 4.25, "O": -2.35, "Ti": 4.44}}, "run_times": ["r²SCAN+rVV10 relaxation, perturbation theory with a field and Allen–Feldman sums in our DFT code, 6 runs (97 to 100 atoms): 355 to 561 s each on 16 vCPUs (AMD EPYC)."]}